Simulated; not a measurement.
{"formula": "LaPd12Bi3", "space_group": "P4/mmm", "property": "plasma frequency and Fermi velocity", "method": {"name": "r²SCAN", "program": "The DFT code and BoltzTraP2 26.3.1", "known_error": "In our tests on 28 metals, its plasma frequencies missed the measured ones by 13% in the median and were mostly too high, most of all in the magnets Fe and FeSn, at 1.7 and 2.6 times the measured."}, "notes": ["BoltzTraP2 interpolated the bands from 84 irreducible k-points. The sums over the Fermi surface are at 300 K, without spin–orbit coupling. The plasma frequency is Drude's, unscreened. All electrons are taken to have one mean free path λ, which isn't calculated. Correlations that make electrons heavier are left out."], "structure": {"cell": {"a": 4.152, "c": 16.302}, "sites": [["La", "1a", 0, 0, 0], ["Pd", "1c", 0.5, 0.5, 0], ["Pd", "1d", 0.5, 0.5, 0.5], ["Pd", "2h", 0.5, 0.5, 0.2569], ["Pd", "4i", 0, 0.5, 0.1307], ["Pd", "4i", 0, 0.5, 0.377], ["Bi", "1b", 0, 0, 0.5], ["Bi", "2g", 0, 0, 0.2522]], "relaxed_in": "r²SCAN", "starting_structure": "a calculated one from the Alexandria database"}, "values": {"plasma_frequency_eV": 2.63, "rms_fermi_velocity_1e5_m_per_s": 3.26, "resistivity_times_mean_free_path_1e-16_ohm_m2": 25.1, "lowest_plasma_frequency_eV": 1.35, "highest_plasma_frequency_eV": 3.08, "resistivity_times_mean_free_path_along_best_axis_1e-16_ohm_m2": 18.6, "resistivity_times_mean_free_path_along_worst_axis_1e-16_ohm_m2": 85.2}, "ground_state": {"method": "r²SCAN", "program": "dft", "energy_above_hull_meV_per_atom": 33, "magnetic_order": "none"}, "notes_on_the_results": {"notes": ["The plasma frequency is 3.08 eV in the ab plane and 1.35 along c, with a root mean square of 2.63. On their own k-mesh, these sums have 0.44 states per eV and atom at the Fermi level.", "The resistivity times λ is 18.6 × 10⁻¹⁶ Ω m² in the ab plane and 85.2 along c, with a harmonic mean of 25.1."]}, "run_times": {"this_property": ["r²SCAN single point with band energies, 3 runs (16 atoms, 196 k-points): from 11 s (bands at 40 k-points) to 47 s (bands at 320 k-points) on 16 vCPUs (AMD EPYC), summing to 75 s.", "BoltzTraP2, band interpolation and Boltzmann transport, 2 runs (16 atoms, 8 bands): 3 s (40 irreducible k-points) and 3 s (84 irreducible k-points) on 4 vCPUs (Intel Xeon).", "Together these used 20 vCPU-minutes."]}}